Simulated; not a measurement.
{"formula": "CoAuS2", "space_group": "R-3m", "property": "quasiparticle band gap", "method": {"name": "G₀W₀ from r²SCAN with the DFT code's correction for the incomplete basis, without phonons or spin–orbit coupling, but for the values that name the coupling", "program": "The DFT code, with the basis correction from", "known_error": "In our tests on 9 compounds of Fe, Co or Ni, G₀W₀ from r²SCAN with the basis correction and the self-energy's diagonal alone missed 9 measured band gaps by 0.3 eV on average (by 35% in the median) and by 0.4 at worst, and was too wide in 8 and too narrow in 1. Spin–orbit coupling was included in 7 of those tests."}, "notes": ["If the gap lies between d levels of Co, it is among the least sure in GW, and can change by over 0.5 eV with the functional that GW starts from.", "For the gap with spin–orbit coupling, each band edge is moved as the coupling moves it in r²SCAN.", "Coordinates of k are in the reciprocal axes of the conventional cell."], "structure": {"cell": {"a": 3.358, "c": 20.705}, "sites": [["Co", "3a", 0, 0, 0], ["Au", "3b", 0, 0, 0.5], ["S", "6c", 0, 0, 0.3883]], "relaxed_in": "r²SCAN", "starting_structure": "a calculated one from the Open Quantum Materials Database"}, "values": {"band_gap_eV": 0.98, "gap_type": "indirect", "valence_top_at": "zone-boundary point k = (0, 0, 1.5)", "conduction_bottom_at": "near k = (0, 0.33, 0.88)", "least_direct_gap_eV": 1.58, "least_direct_gap_at": "near k = (0.02, 0.29, 0.92)", "numerical_error_eV": 0.25, "quasiparticle_weight_at_valence_top": 0.76, "quasiparticle_weight_at_conduction_bottom": 0.71, "gap_between_the_same_states_in_r²SCAN_eV": 0.57, "gap_between_the_same_states_with_bare_exchange_eV": 7.5, "band_gap_with_spin_orbit_eV": 0.88, "least_direct_gap_with_spin_orbit_eV": 1.58}, "ground_state": {"method": "r²SCAN", "program": "dft", "energy_above_hull_meV_per_atom": 0, "band_gap_eV": 0.57, "band_gap_with_spin_orbit_eV": 0.47, "magnetic_order": "none"}, "notes_on_the_results": {"notes": ["On 256 k-points, with the screening and the empty bands cut off at 100 eV, G₀W₀'s gap is an unconverged 1.48 eV between the final edge states. Extrapolating the mesh, from 128 and 256 points, changes that by 0.00 eV. The DFT code's own correction for the incomplete basis, taken from two further runs on that finer mesh, one without it and one with it and with the program's own choice of bands and screening cutoff, changes it by −0.49 eV. An edge lies between the mesh's points, where the correction is interpolated. The numerical error is about ±0.25 eV, mostly from the basis. The basis's share of that error isn't measured for this crystal, but is taken as 40% of the correction, and at least 0.25 eV.", "The compact d levels of Au and Co converge very slowly with the basis in GW, so where they form a band edge, the gap rests on the DFT code's correction for that basis, and may be off by a few tenths of an eV. Its accuracy isn't established for Au and Co, where the error may be larger.", "As is usual, this G₀W₀ takes only the self-energy's diagonal, and linearises the quasiparticle equation. The weights Z are from the runs without the basis correction.", "The DFT code gives the quasiparticle levels and their correction for the basis, and our own scripts extrapolate them in k-points and interpolate them onto a denser mesh of k-points."]}, "run_times": {"this_property": ["G₀W₀@r²SCAN quasiparticle energies with their ground state (4 atoms, 128 k-points, 177 bands, 100 eV screening cutoff): 16 s on 4 vCPUs (Intel Xeon).", "G₀W₀@r²SCAN quasiparticle energies with their ground state (4 atoms, 256 k-points, 177 bands, 100 eV screening cutoff): 7 s on 16 vCPUs (AMD EPYC).", "G₀W₀@r²SCAN quasiparticle energies without the basis correction, with their ground state (4 atoms, 256 k-points, 177 bands, 100 eV screening cutoff): 31 s on 4 vCPUs (Intel Xeon).", "G₀W₀@r²SCAN quasiparticle energies with the basis correction, with their ground state (4 atoms, 256 k-points, 127 bands, 100 eV screening cutoff): 34 s on 4 vCPUs (Intel Xeon).", "r²SCAN+SOC single point with band energies (4 atoms, 256 k-points, with a search for the band edges over many further k-points): 19 s on 4 vCPUs (Intel Xeon).", "r²SCAN single point with band energies (4 atoms, 432 k-points, bands at 1 k-point): 6 s on 4 vCPUs (Intel Xeon).", "Together these used 8.9 vCPU-minutes."]}}